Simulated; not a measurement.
{"formula": "TiN", "space_group": "Fm-3m", "property": "relaxed structure and ground state", "method": {"name": "LAK", "program": "VASP 6.6.1", "in_general": "The crystal is relaxed with density functional theory in VASP, a plane-wave PAW code, using LAK, a meta-GGA functional, with spin. DFT starts from a learned potential's guess (PET-MAD or PET-OMat) where that lies near the starting structure, and from the starting structure too where the guess goes far. A few collinear magnetic orders are tried wherever a moment survives, and the relaxation keeps the starting symmetry unless such an order lowers it. All this is at 0 K, for perfectly ordered crystals, without zero-point energy, spin–orbit coupling, a Hubbard U or long-range dispersion forces. VASP gives the energies, forces and stresses, and our own optimiser moves the atoms and the cell, with the stress corrected for the finite cutoff."}, "structure": {"cell": {"a": 4.263}, "sites": [["Ti", "4a", 0, 0, 0], ["N", "4b", 0.5, 0.5, 0.5]], "relaxed_in": "LAK", "starting_structure": "a measured one from the Crystallography Open Database", "before_relaxation": {"space_group": "Fm-3m", "cell": {"a": 4.238}, "sites": [["Ti", "4a", 0, 0, 0], ["N", "4b", 0.5, 0.5, 0.5]]}}, "values": {"volume_Å3_per_atom": 9.68, "density_g_per_cm3": 5.3, "formation_energy_eV_per_atom": -1.797, "band_gap_eV": 0.0, "magnetic_order": "none"}, "measured": ["Measured at an unlisted temperature: a = 4.238 Å (Acta Chemica Scandinavica, 1954; COD 1100036). The relaxed volume is 1.8% larger."], "notes_on_the_results": {"notes": ["Relaxed TiN: space group Fm-3m, 2 atoms in the primitive cell, 9.68 Å³ per atom, 5.30 g/cm³", "Neighbours: Ti has 6 N at 2.13 Å and 12 Ti at 3.01 Å [TiN₆ octahedron]. N has 6 Ti at 2.13 Å.", "Formation energy: −1.797 eV per atom, from ω-Ti (space group P6/mmm, ferrimagnetic in LAK, unlike the real metal; LAK puts this form 16 meV per atom lower than hcp Ti) and N₂ molecules.", "Magnetism: no moments. No lower state came from starting with parallel spins.", "Band gap (LAK): none, so it is a metal. The density of states at the Fermi level, averaged over about 0.1 eV, is 0.41 per eV per atom."]}, "run_times": {"this_calculation": ["VASP, LAK single point, 3 runs (2 atoms, light settings): from 22 s (2,000 k-points) to 39 s (2,000 k-points, spin-polarised) on 4 vCPUs (Intel Xeon), summing to 90 s.", "The learned potential PET-OMat, finite-difference Hessian to precondition DFT's relaxation, 2 runs (2 atoms): 7 s each on 4 vCPUs (Intel Xeon).", "VASP, LAK relaxation, 2 runs (2 atoms, 3 steps): 74 s (13×13×13 k-mesh) and 88 s (18×18×18 k-mesh) on 4 vCPUs (Intel Xeon).", "VASP, LAK single point with band energies (2 atoms, 13×13×13 k-mesh, bands at 177 k-points): 55 s on 4 vCPUs (AMD EPYC).", "Together these used 21 vCPU-minutes."]}}